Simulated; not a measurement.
{"formula": "Na5TcO4F2", "space_group": "Amm2", "property": "magnetic ground state among collinear orders", "method": {"name": "r²SCAN", "program": "dft", "known_error": "On insulators without a U in our tests, it told rightly whether a magnet has a net moment or is an antiferromagnet in 124 of 135, missed measured ordered moments by 0.4 μB on average, and gave an order to 9 of 22 that really have none. Its competing phases and elements may have used any of our builds. Put on one zero, their energies agreed within 0.13 meV per atom in nine of ten, but about one magnetic run in fifty ended in another state."}, "notes": ["The moments are spins alone, and a site's is that within a sphere whose radius is about 0.4 of its atom's shortest bond. That holds only a third to three quarters of a 4d or 5d ion's spin.", "A label such as O1 counts that element's sites, in the structure's order."], "caution": "Some of these results are doubtful; see the notes after them.", "structure": {"cell": {"a": 6.623, "b": 9.226, "c": 5.535}, "sites": [["Na", "2a", 0, 0, 0], ["Na", "8f", 0.2499, 0.1884, 0.4956], ["Tc", "2b", 0.5, 0, 0.0128], ["O", "4c", 0.2819, 0, 0.2173], ["O", "4e", 0.5, 0.16, 0.8168], ["F", "4d", 0, 0.1931, 0.7693]], "relaxed_in": "r²SCAN", "starting_structure": "a calculated one from the Alexandria database"}, "values": {"magnetic_order": "antiferromagnetic", "kind_of_order_is_decided_in_this_method": true, "net_moment_μB_per_formula_unit": 0.0, "site_moments_μB": {"Tc": [0.91, -0.91], "O1": [0.13, -0.13], "O2": [0.11, -0.11]}, "list_of_orders": [{"order": "the ground state's order (spins opposed in half of the Tc–Tc pairs at 5.38 Å and all at 6.62 Å)", "energy_meV_per_magnetic_atom": -3.3}, {"order": "spins opposed in half of the Tc–Tc pairs at 5.38 Å and none at 6.62 Å", "energy_meV_per_magnetic_atom": -3.2}, {"order": "spins opposed in all of the Tc–Tc pairs at 5.38 Å and all at 6.62 Å", "energy_meV_per_magnetic_atom": -2.5}, {"order": "spins opposed in all of the Tc–Tc pairs at 5.38 Å and none at 6.62 Å", "energy_meV_per_magnetic_atom": -2.4}, {"order": "parallel spins", "energy_meV_per_magnetic_atom": 0}]}, "ground_state": {"method": "r²SCAN", "program": "dft", "energy_above_hull_meV_per_atom": 63}, "notes_on_the_results": {"notes": ["By their coarse meshes of k-points, the list's energies can be several meV off.", "Spins are opposed in half of the Tc–Tc pairs at 5.38 Å and in all at 5.53 Å. The spins form alternating (111) layers, 3.9 Å apart.", "This is the lowest state found from seven collinear starts. The list's distances and energies, per Tc, are from rougher runs with fewer k-points, on the structure relaxed from parallel spins. With the full k-points, and relaxed only where that promised a gain, this state lies 3.3 meV per Tc below parallel spins. Relaxing this order promised next to no gain, so its structure is the one to which the parallel start relaxed. The list leaves out further states, from −0.1 up.", "Without a U, the gap in r²SCAN of a compound with moments on an open d shell can be several times too narrow."]}}